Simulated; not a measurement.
{"formula": "NiGa2Al6", "space_group": "Immm", "property": "optical response and colour of a metal", "method": {"name": "r²SCAN", "program": "dft", "known_error": "In our tests on 21 metals, its reflectance near 633 nm missed the measured one by 4 percentage points in the median, but by 19 to 28 in copper, TiN and AuAl₂, and in an earlier test by 38 in VN."}, "notes": ["The spectrum is that of independent particles, without local fields or spin–orbit coupling. The free electrons' damping isn't calculated, but taken as 0.1 eV. The transitions between bands are smeared by 0.1 eV, and their lifetimes, which would smooth peaks and dips, are left out.", "A reflectance is a flat surface's at normal incidence, and the colour is that of its mirror reflection in daylight. They and ε are means over polarisations. The film is free-standing and has that mean ε, and the sunlight is AM1.5G. The sphere is far smaller than the wavelength, and a value for a range is a mean over photon energy.", "The lowest plasmon is taken as the first energy at which ε₁ rises through zero with an ε₂ under 2, or under 5 if that zero is sharp. The strongest peak of energy loss can lie far higher. Over 8 eV ε₁ often grazes zero, so the plasmon can be many eV wide, and another zero could have counted. Its energy hasn't been tested against measurement."], "values": {"unscreened_plasma_energy_of_free_electrons_eV": 5.09, "least_unscreened_plasma_energy_over_polarisations_eV": 4.83, "polarisation_of_plasmon_and_onset": "along b", "lowest_plasmon_eV": 15.21, "interband_onset_eV": null, "reflectance_percent": {"450 nm": 72, "550 nm": 62, "633 nm": 53, "650 nm": 51}, "permittivity_at_633_nm": {"ε1": 28, "ε2": 22}, "interband_ε2": {"0.5 eV": 40, "0.75 eV": 23, "1 eV": 13, "1.25 eV": 20, "1.5 eV": 14, "2 eV": 24, "3 eV": 26, "5 eV": 5.4}, "colour_CIELAB": {"L*": 83, "a*": -4, "b*": -9, "C*": 9}, "sunlight_absorbed_by_an_opaque_piece_percent": 41, "daylight_through_a_10_nm_film_percent": 9, "width_of_hyperbolic_range_eV": 0.0, "absorption_of_a_small_sphere_in_water_um2_per_um3": {"400 to 700 nm": 5.4, "700 to 1350 nm": 5.7}, "mean_interband_ε2_from_800_to_2500_nm": 20}, "structure": {"cell": {"a": 4.138, "b": 5.984, "c": 12.448}, "sites": [["Ni", "2a", 0, 0, 0], ["Ga", "4i", 0, 0, 0.3332], ["Al", "4h", 0, 0.2757, 0.5], ["Al", "8l", 0, 0.2361, 0.1551]], "relaxed_in": "r²SCAN", "starting_structure": "a calculated one from the Alexandria database"}, "ground_state": {"method": "r²SCAN", "program": "dft", "energy_above_hull_meV_per_atom": 14, "magnetic_order": "none"}, "notes_on_the_results": {"notes": ["The free electrons' plasma energy is 5.09 eV (5.1 along a, 5.4 along b and 4.8 along c). The plasmon is given for light polarised along b, where the crystal conducts best. That polarisation's ε₁ first rises through zero at 1.07 eV, but with an ε₂ of 16 that is too damped to count as a plasmon. The lowest zero that is sharp, or has little loss, is the plasmon at 15.21 eV.", "Up to 8 eV, the mean ε₂ of the transitions between bands has local peaks of 21 at 1.3 eV and 57 at 2.4 eV. For light polarised along b, the ε₂ of the transitions between bands is already over 1 at 0.3 eV, the lowest energy that is looked at, so no onset is given. A clear window, in which it stays under 1 just above the plasmon, is looked for only where the plasmon lies under 5 eV.", "At 633 nm, depending on the polarisation, it reflects 50% along a, 56% along b and 52% along c, a contrast of 6 points.", "Between 0.5 and 5 eV, a small sphere of it in water absorbs with its most prominent peak at 1.05 eV, where its cross-section for each volume is 7.4 μm² per μm³ and ε is −0.66 + 14i for the polarisation that absorbs most. By 5 eV that cross-section has risen further, to 47. The sphere's plasmon needs ε₁ near −3.5 and a small ε₂.", "From 2.42 eV to 2.54 eV, ε₁ is negative for one polarisation and positive for another. But to count as hyperbolic it has to be larger in size than ε₂ in both, and no such range is 0.05 eV wide. Within that stretch it comes nearest at 2.49 eV, where ε is 1.2 + 49i along a, −7.0 + 54i along b and 11 + 67i along c.", "The remaining notes are on the crystal's structure and ground state.", "The crystal's relaxation began in space group C2/m with 9 atoms in the primitive cell, and ended within 0.03 Å of the higher symmetry of space group Immm."]}, "run_times": {"this_property": ["r²SCAN single point with independent-particle optics (9 atoms, 432 k-points, 84 bands, k·p interpolation between the k-points): 88 s on 4 vCPUs (Intel Xeon)."]}}